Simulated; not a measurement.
{"formula": "GeVO2", "space_group": "R-3m", "property": "magnetic ground state among collinear orders", "method": {"name": "r²SCAN", "program": "dft", "known_error": "On oxides and halides that come out as metals without a U in our tests, it told rightly whether a magnet has a net moment or is an antiferromagnet in 25 of 44, and gave moments to 32 of 38 that have no magnetic order. Its competing phases and elements may have used any of our builds. Put on one zero, their energies agreed within 0.13 meV per atom in nine of ten, but about one magnetic run in fifty ended in another state."}, "notes": ["The moments are spins alone, and a site's is that within a sphere whose radius is about 0.4 of its atom's shortest bond.", "Plain r²SCAN's moments in the antiferromagnetic metals that we tested were about right where the measured ones are large, but 1 to 2 μB too high where those are about 2 μB or less. Plain r²SCAN also gives moments, small or large, to many metals that have no magnetic order.", "Without a U, r²SCAN can turn an insulating oxide or halide with moments into a metal."], "caution": "Some of these results are doubtful; see the notes after them.", "structure": {"cell": {"a": 2.924, "c": 19.268}, "sites": [["Ge", "3a", 0, 0, 0], ["V", "3b", 0, 0, 0.5], ["O", "6c", 0, 0, 0.1108]], "relaxed_in": "r²SCAN", "starting_structure": "a calculated one from the Alexandria database"}, "values": {"magnetic_order": "antiferromagnetic", "kind_of_order_is_decided_in_this_method": true, "net_moment_μB_per_formula_unit": 0.0, "site_moments_μB": {"V": [1.39, -1.39]}, "list_of_orders": [{"order": "the ground state's order (spins opposed in none of the V–V pairs at 2.90 Å, all at 2.94 Å, all at 6.62 Å and none at 6.65 Å)", "energy_meV_per_magnetic_atom": -55}, {"order": "spins opposed in none of the V–V pairs at 2.90 Å, all at 2.94 Å, none at 6.62 Å and all at 6.65 Å", "energy_meV_per_magnetic_atom": -52}, {"order": "spins opposed in all of the V–V pairs at 2.90 Å, half at 2.94 Å, all at 6.62 Å and half at 6.65 Å", "energy_meV_per_magnetic_atom": -19.3}, {"order": "parallel spins", "energy_meV_per_magnetic_atom": 0}]}, "ground_state": {"method": "r²SCAN", "program": "dft", "energy_above_hull_meV_per_atom": 184}, "notes_on_the_results": {"notes": ["By their coarse meshes of k-points, the list's energies can be several meV off.", "Spins are opposed in 2/3 of the V–V pairs at 2.92 Å. The spins form alternating (101) layers, 2.5 Å apart.", "This is the lowest state found from 18 collinear starts. The list's distances and energies, per V, are from rougher runs with fewer k-points, on one structure close to the final one. With the two compared states relaxed and with the full k-points, this state lies 16.6 meV per V below parallel spins. The list leaves out further states, from +11.8 up.", "The starting structure's symmetry leaves electrons in a partly filled degenerate level, so strains that split it were tried too, and led to this state. Parallel spins weren't found with the same distortion, so the small difference between the two may hold more than a coupling of the spins.", "A distortion to a lower symmetry strains the crystal by up to 1.2%, which is averaged out in the structure that is given. Before that averaging, V has 6 O (4 at 1.99 and 2 at 2.03 Å)."]}}